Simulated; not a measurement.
{"formula": "K2TeO2F4", "space_group": "I4/m", "property": "elastic stiffness", "method": {"name": "r²SCAN, from the stresses under strains of about 1% with the atoms relaxed, at 0 K", "program": "dft", "known_error": "In our tests of r²SCAN on semiconductors and insulators without moments, the bulk modulus was typically 6% from the measured one (167 crystals), and the shear modulus 4%, mostly too high (57)."}, "notes": ["The constants are the independent ones, in Voigt's notation, with x along a and y in the plane of a and b.", "The first three moduli are a polycrystal's, as Hill's means of Reuss's and Voigt's bounds, and they give the sound speeds and the Debye temperature. The hydrostatic bulk modulus is a single crystal's, in the limit of zero pressure. The minimum conductivity is Cahill's estimate of what vibrations alone would carry in the same solid fully disordered, at high temperature, and isn't the crystal's.", "An elastically stable crystal can still have unstable vibrations.", "The values leave out spin–orbit coupling.", "The remaining notes are on the crystal's structure and ground state.", "The gap in r²SCAN is typically 20 to 30% too narrow, by our tests."], "values": {"bulk_modulus_GPa": 18.4, "shear_modulus_GPa": 8.2, "young_modulus_GPa": 21.5, "poisson_ratio": 0.3, "elastically_stable": true, "elastic_constants_GPa": {"C11": 28.8, "C12": 11.7, "C13": 12.5, "C33": 35.1, "C44": 7.6, "C66": 7.7, "C16": 0.0}, "density_g_per_cm3": 3.39, "hydrostatic_bulk_modulus_GPa": 18.3, "bulk_modulus_bounds_GPa": [18.3, 18.5], "shear_modulus_bounds_GPa": [8.2, 8.3], "universal_anisotropy_index": 0.1, "bulk_over_shear_modulus": 2.23, "young_moduli_along_x_y_z_GPa": [22.2, 22.2, 27.4], "linear_compressibilities_along_x_y_z_per_TPa": [20.4, 20.4, 14.0], "longitudinal_sound_speed_km_per_s": 2.94, "transverse_sound_speed_km_per_s": 1.56, "mean_sound_speed_km_per_s": 1.74, "debye_temperature_K": 201, "minimum_lattice_thermal_conductivity_W_per_m_K": 0.51}, "structure": {"cell": {"a": 5.675, "c": 9.544}, "sites": [["K", "4d", 0, 0.5, 0.25], ["Te", "2a", 0, 0, 0], ["O", "4e", 0, 0, 0.1896], ["F", "8h", 0.1688, 0.2973, 0]], "relaxed_in": "r²SCAN", "starting_structure": "a calculated one, made by putting other elements into a structure from the Materials Project or the Crystallography Open Database and relaxing it with the learned potential PET-OMat"}, "ground_state": {"method": "r²SCAN", "program": "dft", "energy_above_hull_meV_per_atom": 0, "magnetic_order": "none"}, "run_times": {"this_property": ["r²SCAN relaxation in a fixed cell for the elastic constants, 4 runs (9 atoms, 5×5×5 k-mesh): from 9 s (3 steps) to 15 s (4 steps) on 16 vCPUs (Intel Xeon), summing to 50 s.", "r²SCAN relaxation in a fixed cell for the elastic constants (9 atoms, 5×5×5 k-mesh, 3 steps): 11 s on 4 vCPUs (Intel Xeon).", "Together these used 14 vCPU-minutes."]}}